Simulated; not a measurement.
{"formula": "Rb5OBr", "space_group": "C2/c", "property": "plasma frequency and Fermi velocity", "method": {"name": "r²SCAN+rVV10", "program": "The DFT code and BoltzTraP2 26.3.1", "known_error": "In our tests on 28 metals, its plasma frequencies missed the measured ones by 13% in the median and were mostly too high, most of all in the magnets Fe and FeSn, at 1.7 and 2.6 times the measured."}, "notes": ["BoltzTraP2 interpolated the bands from 238 irreducible k-points. The sums over the Fermi surface are at 300 K, without spin–orbit coupling. The plasma frequency is Drude's, unscreened. All electrons are taken to have one mean free path λ, which isn't calculated. Correlations that make electrons heavier are left out."], "structure": {"cell": {"a": 11.553, "b": 13.053, "c": 10.564, "beta": 116.12}, "sites": [["Rb", "4e", 0, 0.7293, 0.25], ["Rb", "8f", 0.128, 0.2598, 0.1644], ["Rb", "8f", 0.2227, 0.0406, 0.9794], ["O", "4c", 0.25, 0.25, 0], ["Br", "4e", 0, 0.4699, 0.25]], "relaxed_in": "r²SCAN+rVV10", "starting_structure": "a calculated one from the Alexandria database"}, "values": {"plasma_frequency_eV": 1.54, "rms_fermi_velocity_1e5_m_per_s": 3.7, "resistivity_times_mean_free_path_1e-16_ohm_m2": 80.9, "lowest_plasma_frequency_eV": 1.23, "highest_plasma_frequency_eV": 1.98, "resistivity_times_mean_free_path_along_best_axis_1e-16_ohm_m2": 50.9, "resistivity_times_mean_free_path_along_worst_axis_1e-16_ohm_m2": 120}, "ground_state": {"method": "r²SCAN+rVV10", "program": "dft", "energy_above_hull_meV_per_atom": 78, "magnetic_order": "none"}, "notes_on_the_results": {"notes": ["The plasma frequency is 1.98 eV at 13° from the normal to the ab plane, 1.29 at 13° from a and 1.23 along b, with a root mean square of 1.54. On their own k-mesh, these sums have 0.34 states per eV and atom at the Fermi level.", "The resistivity times λ is 50.9 × 10⁻¹⁶ Ω m² at 12° from c, 110 at 12° from the normal to the bc plane and 120 along b, with a harmonic mean of 80.9."]}, "run_times": {"this_property": ["r²SCAN+rVV10 single point with band energies, 5 runs (14 atoms, 84 k-points): from 23 s (bands at 37 k-points) to 67 s (bands at 320 k-points) on 16 vCPUs, summing to 3.0 min.", "BoltzTraP2, band interpolation and Boltzmann transport, 3 runs (14 atoms, 4 bands): from 2 s (93 irreducible k-points) to 3 s (238 irreducible k-points) on 4 vCPUs (AMD EPYC), summing to 8 s.", "Together these used 48 vCPU-minutes."]}}